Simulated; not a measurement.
{"step": "Hf(CH3OH)(MeCp)2(NH2)* → Hf(MeCp)2(NH2)* + CH3OH*", "abbreviations": {"MeCp": "methylcyclopentadienyl, C6H7"}, "face": "HfN(100)", "about": "Part of a network of reactions for the thermal atomic layer deposition of HfN on itself. The slab was cut from the crystal at rev-vdW-DF2's lattice (a = 4.529 Å), and is 6.9 Å thick, with its lowest 50% of atoms held and Hf and N outermost. In rev-vdW-DF2 it had the lowest surface energy of 6 endings with the film's own formula, of 6 low-index faces that aren't polar, each in its smallest cell. In rev-vdW-DF2's tests of this slab with Cl, CO and an adatom, a finer k-mesh than the energies' moved an energy of adsorption by up to 0.02 eV (1.1%), a wider cell (where the site was the same) by 0.01 eV (0.6%), and more held layers by 0.07 eV (3.0%), where the percentages are of those energies' mean size. Its low work function can bring the program's warning of density in the vacuum, but 7.5 Å more vacuum moved the energies of NH₃, NH₂ and Br by at most 0.001 eV (0.1% of their binding). Vibrations are taken on a rigid slab, so by the reduced mass the stretch of a bond to one of its N, other than H's, can be a quarter or more too low.", "method": "Plane-wave PAW DFT in our DFT code. rev-vdW-DF2 made the structures and vibrations, from starts that learned potentials proposed, and r²SCAN+rVV10, optB88-vdW and RPBE are single points on those structures. optB88-vdW is close kin to rev-vdW-DF2, so their agreement shows little, and RPBE has no dispersion, so it binds large fragments too weakly. A star marks what is adsorbed. Each fragment is alone in its cell on a clean face, where a film that grows is crowded and rough. Energies are electronic, with no zero-point energy unless they say so. The slab is Hf60N60, with its lowest 60 atoms held, in a cell of 1.54 nm² by 27.5 Å, with a dipole correction. Its k-mesh is 2×2 shifted for structures and 3×3 shifted for energies, which are extrapolated from a Gaussian smearing of 0.2 eV. Each energy had a search for lower electronic states. rev-vdW-DF2's also tested for a magnet, and the other methods have spin only where it found one. Wavenumbers are with the slab held still, so by the reduced mass the stretch of a bond to one of its atoms is too low, by up to about half where that atom is much the lighter. Reactants and products are each at their lowest found, and apart, from runs that aren't among those timed here. Atoms count as bonded within 1.22 times the sum of their covalent radii plus 0.1 Å, and hollows of different stacking aren't told apart.", "search": "The learned potential PET-MAD began 18 scans and 40 guesses with the bonds half made, and refined the lowest, which it also tried at 24 other places. Another learned potential climbed from 32 copies of the lowest tops. DFT tried 3 of the lowest paths, and a lower one may exist. Moves between sites and conformers are taken to be faster than the step. One calculator jumped between all these structures, which is the likely cause of any warning on its trajectory's energy.", "known_errors": ["Against 15 barriers of small molecules on Ru, Rh, Ir and NiAl, derived from measurements (three are those of functionals that match molecular beams, one of them RPBE), the mean absolute error was 0.41 eV (46% of the mean size) in rev-vdW-DF2, 0.50 (55%) in r²SCAN+rVV10, 0.35 (39%) in optB88-vdW and 0.16 (18%) in RPBE. On average rev-vdW-DF2 put the 7 from the gas 0.56 eV (77%) too low, the 5 splittings on the surface 0.29 eV (31%) too low and the 3 recombinations 0.28 eV (22%) too high. In rev-vdW-DF2, 29 differences between them of over 0.2 eV (0.87 on average) were 58% off, and 86% had the right sign. So rev-vdW-DF2 missed our pass mark (0.2 eV and 25%, with differences under 50% off and 85% right in sign). RPBE met it. Trends between faces are barely tested. No measured case had a halogen, a precursor or a large ligand, or was on Mo or a silicide.", "In all 26 whole reactions that were checked against tabulated enthalpies (of metal halides, carbonyls and RuO₄), all four methods put the way from the gaseous precursor to the film too far uphill, by a mean 1.6 to 1.9 eV a molecule (47% to 57% of the mean size). Their spread doesn't show this error, and how it's shared among the steps is unknown.", "A random 162 steps were searched again on PET-MAD alone, about three times as hard and from another seed. In rev-vdW-DF2 its top was over 0.1 eV lower (about 14% of a typical barrier) in 24, and that much higher in 11. Only 10 of the lower ones were converged saddles that lead to the products, and those were at most 0.5 eV lower.", "As a test of the program alone, VASP made r²SCAN+rVV10 single points on the same structures for 1099 steps of smaller fragments without spin. Its barriers differed from our DFT code's by a mean 0.004 eV (0.6% of their mean size), and by at most 0.03."], "outcome": "The top is a saddle that was converged on DFT's forces, with a negative curvature along its mode. DFT relaxations from its two sides gave the structures before and after it. Those could stop at 0.05 eV/Å, so either may be a shelf and no true minimum.", "top_above_the_reactants_eV": {"r²SCAN+rVV10": 0.57, "optB88-vdW": 0.54, "RPBE": 0.47}, "reaction_energy_eV": {"rev-vdW-DF2": -0.35, "r²SCAN+rVV10": -0.4, "optB88-vdW": -0.32, "RPBE": -0.56, "range": "0.24 eV, 59% of their mean size (0.08 eV without RPBE)", "signs": "agree"}, "rates": {"about": "By transition-state theory, at kT/h over the highest in free energy of the top and the two sides, with no tunnelling, diffusion or count of equivalent paths. Where two fragments meet, a constant is per site, and is to be multiplied by both coverages. The adsorbate's atoms vibrate harmonically on a rigid slab, with imaginary modes and those under 50 cm⁻¹ raised to that, which understates the entropy of what is loosely bound.", "°C": [200, 300, 400], "forward": {"rev-vdW-DF2_zero_point_change_to_the_top_eV": -0.04, "rev-vdW-DF2_prefactor_over_the_top_at_300_°C_per_s": "1.0e+13", "log10_rate_constant_per_s": {"rev-vdW-DF2": [7.6, 8.5, 9.2], "r²SCAN+rVV10": [7.3, 8.4, 9.1], "optB88-vdW": [7.7, 8.6, 9.3], "RPBE": [8.4, 9.2, 9.8], "range": [1.1, 0.8, 0.7], "range_without_RPBE": [0.4, 0.2, 0.2]}}, "backward": {"rev-vdW-DF2_zero_point_change_to_the_top_eV": -0.11, "rev-vdW-DF2_prefactor_over_the_top_at_300_°C_per_s": "2.8e+12", "log10_rate_constant_per_s": {"rev-vdW-DF2": [4.0, 5.5, 6.6], "r²SCAN+rVV10": [3.2, 4.8, 6.0], "optB88-vdW": [4.4, 5.8, 6.8], "RPBE": [2.6, 4.3, 5.5], "range": [1.8, 1.5, 1.3], "range_without_RPBE": [1.2, 1.0, 0.8]}}}, "in_rev-vdW-DF2": {"apart": {"Hf(CH3OH)(MeCp)2(NH2)*": "Hf to 4 Hf and 1 N; C to 1 Hf (×2); H to 1 Hf; O to 1 Hf; N to 1 Hf", "Hf(MeCp)2(NH2)*": "Hf to 4 Hf and 1 N; C to 1 Hf (×2); H to 1 Hf (×2); N to 1 Hf", "CH3OH*": "O to 1 Hf"}, "along_the_path": {"before": {"eV_against_the_top_on_the_structures_mesh": -0.35, "parting_Hf1–O32_Å": 2.4, "bonded": "Hf to 4 Hf and 1 N; C to 1 Hf (×2); H to 1 Hf; O to 1 Hf; N to 1 Hf"}, "top": {"eV_against_the_top_on_the_structures_mesh": 0.0, "parting_Hf1–O32_Å": 3.39, "bonded": "Hf to 4 Hf and 1 N; C to 1 Hf (×3); H to 1 Hf (×2); O to 1 Hf; N to 1 Hf"}, "after": {"eV_against_the_top_on_the_structures_mesh": -0.48, "parting_Hf1–O32_Å": 4.94, "bonded": "Hf to 4 Hf and 1 N; C to 1 Hf (×2); H to 1 Hf; O to 1 Hf; N to 1 Hf"}}, "at_the_top": {"bonds_to_the_slab_Å": {"Hf1–N(s)": [2.26], "Hf1–Hf(s)": [3.14, 3.24, 3.25, 3.38], "C9–Hf(s)": [2.67], "H10–Hf(s)": [2.3], "C15–Hf(s)": [2.82], "C26–Hf(s)": [2.64], "H27–Hf(s)": [2.29], "O32–Hf(s)": [2.5], "N34–Hf(s)": [2.22]}, "own_bonds_Å": {"Hf1–C6": 2.6, "C2–C6": 1.5, "Hf1–C7": 2.55, "C6–C7": 1.41, "Hf1–C9": 2.46, "C7–C9": 1.43, "Hf1–C11": 2.45, "C9–C11": 1.44, "Hf1–C13": 2.5, "C6–C13": 1.43, "C11–C13": 1.42, "C15–C19": 1.5, "C19–C20": 1.41, "C20–C22": 1.4, "Hf1–C24": 2.46, "C22–C24": 1.42, "Hf1–C26": 2.62, "C19–C26": 1.47, "C24–C26": 1.48, "C28–O32": 1.44, "Hf1–N34": 2.2}, "bader_charge_e": -0.64, "bader_charges_e": {"Hf1": 1.75, "C2": 0.04, "C6": -0.09, "C7": -0.13, "C9": -0.32, "C11": -0.19, "C13": -0.16, "C15": -0.03, "C19": -0.11, "C20": -0.07, "C22": -0.06, "C24": -0.24, "C26": -0.39, "C28": 0.46, "O32": -1.15, "N34": -1.29}, "work_function_eV": {"clean": 2.87, "with_it": 2.63}, "d_band_centre_of_the_bonded_atoms_when_clean_eV": 1.44, "largest_move_of_a_slab_atom_Å": 0.17, "wavenumbers_cm-1": "68i 46 53 62 76 81 92 105 109 111 119 137 138 144 158 162 173 177 190 204 248 258 272 286 305 332 340 370 426 454 482 553 568 582 594 598 621 625 657 710 741 745 781 803 808 811 819 844 848 906 910 924 930 954 968 983 997 1016 1018 1030 1044 1044 1060 1070 1127 1131 1206 1219 1228 1265 1310 1334 1339 1341 1343 1365 1372 1399 1407 1413 1432 1436 1439 1448 1451 1479 1481 1502 2726 2766 2816 2910 2917 2936 2960 2977 2984 3001 3013 3033 3078 3085 3098 3116 3127 3135 3289 3393", "structure_Å": "Hf1 0.00 0.00 2.29; C2 0.19 -1.34 5.70; H3 0.13 -0.57 6.48; H4 0.65 -2.23 6.14; H5 -0.84 -1.61 5.41; C6 1.00 -0.87 4.53; C7 1.49 -1.68 3.50; H8 1.33 -2.76 3.40; C9 2.27 -0.90 2.59; H10 3.06 -1.33 1.95; C11 2.27 0.45 3.10; H12 2.84 1.27 2.68; C13 1.46 0.46 4.27; H14 1.22 1.33 4.88; C15 -2.35 4.24 2.64; H16 -3.35 4.11 2.15; H17 -2.53 4.99 3.43; H18 -1.64 4.74 1.95; C19 -1.87 2.95 3.22; C20 -1.54 2.82 4.58; H21 -1.35 3.66 5.26; C22 -1.53 1.47 4.95; H23 -1.34 1.08 5.94; C24 -1.81 0.69 3.80; H25 -2.24 -0.32 3.86; C26 -2.04 1.60 2.66; H27 -2.98 1.43 2.07; C28 1.76 3.86 3.19; H29 2.06 3.13 3.95; H30 1.28 4.72 3.68; H31 2.64 4.21 2.64; O32 0.86 3.28 2.22; H33 -0.03 3.12 2.65; N34 -1.18 -1.85 2.19; H35 -2.15 -1.80 2.54; H36 -0.78 -2.70 2.60; Hf(s) -1.14 -1.79 -0.02; Hf(s) 1.21 2.18 0.00; Hf(s) 2.00 -1.00 -0.06; Hf(s) -1.92 1.34 0.03; N(s) 0.03 0.18 0.04; Hf(s) -2.69 4.46 -0.15"}}, "notes": ["Whatever has over nine atoms other than H is in a wider cell than the rest. Each energy is taken against its own cell's clean slab."], "run_times": ["a search for a fragment's poses with the learned potential PET-MAD (156 atoms): 1,653 s on 16 vCPUs (Intel Xeon).", "a search for a step's saddles with the learned potential PET-MAD (156 atoms): 1,644 s on 16 vCPUs (AMD EPYC).", "rev-vdW-DF2 search for a saddle and its ends in our DFT code, with the learned potential PET-MAD choosing the steps (156 atoms): 9,183 s on 16 vCPUs (Intel Xeon).", "rev-vdW-DF2 relaxation of a slab in our DFT code (120 atoms): 125 s on 16 vCPUs (AMD EPYC).", "a run of our DFT code that needed more memory, 2 runs (120 to 156 atoms): 345 to 438 s each on 16 vCPUs (AMD EPYC, Intel Xeon).", "rev-vdW-DF2 single point on a slab in our DFT code, with a search for lower electronic states, 2 runs (120 to 156 atoms): 813 to 1,102 s each on 32 vCPUs (AMD EPYC, Intel Xeon).", "r²SCAN+rVV10 single point on a slab in our DFT code, with a search for lower electronic states, 2 runs (120 to 156 atoms): 994 to 1,160 s each on 16 vCPUs (Intel Xeon).", "optB88-vdW single point on a slab in our DFT code, with a search for lower electronic states, 2 runs (120 to 156 atoms): 323 to 326 s each on 16 vCPUs (Intel Xeon).", "RPBE single point on a slab in our DFT code, with a search for lower electronic states, 2 runs (120 to 156 atoms): 226 to 256 s each on 16 vCPUs (AMD EPYC, Intel Xeon).", "rev-vdW-DF2 single point on a slab in our DFT code, with a search for lower electronic states (120 atoms): 122 s on 16 vCPUs (AMD EPYC).", "searches for saddles and their ends with a learned potential, and not DFT (156 atoms): 56 s on one shared H100.", "rev-vdW-DF2 force constants of an adsorbate by finite differences in our DFT code, 6 runs (156 atoms): 1,972 to 3,334 s each on 16 vCPUs (AMD EPYC, Intel Xeon)."]}